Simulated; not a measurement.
{"formula": "Mg2RhZn6", "space_group": "P4_2/mnm", "property": "electric field gradients and quadrupole couplings", "method": {"name": "r²SCAN", "program": "dft", "known_error": "In our tests on 74 crystals, 83 quadrupole couplings of various elements lay typically 10% from the measured ones, and within 25% four times in five, though small ones can be far off."}, "notes": ["The gradients are for atoms at rest. Vzz is the tensor's principal value of largest size. A coupling is the size of eQVzz/h, for the isotope's tabulated quadrupole moment Q (Stone, IAEA, INDC(NDS)-0833, 2021). A site's number counts its element's sites in the structure's order."], "caution": "Some of these results are doubtful; see the notes after them.", "structure": {"cell": {"a": 8.299, "c": 3.841}, "sites": [["Mg", "4f", 0.3398, 0.3398, 0], ["Rh", "2a", 0, 0, 0], ["Zn", "4g", 0.3336, 0.6664, 0], ["Zn", "8i", 0.002, 0.6636, 0]], "relaxed_in": "r²SCAN", "starting_structure": "a calculated one from the Alexandria database"}, "values": {"sites": {"Mg": {"Vzz_1e21_V_per_m2": 0.66, "asymmetry": 0.63, "isotope": "25Mg", "quadrupole_coupling_size_MHz": 3.18, "highest_NQR_line_MHz": 0.893}, "Rh": {"Vzz_1e21_V_per_m2": null}, "Zn1": {"Vzz_1e21_V_per_m2": 2.03, "asymmetry": 0.75, "Vzz_axis": "at right angles to c", "isotope": "67Zn", "quadrupole_coupling_size_MHz": 6.0, "highest_NQR_line_MHz": 1.65}, "Zn2": {"Vzz_1e21_V_per_m2": 1.49, "asymmetry": 0.98, "isotope": "67Zn", "quadrupole_coupling_size_MHz": 4.38, "highest_NQR_line_MHz": 1.16}}}, "ground_state": {"method": "r²SCAN", "program": "dft", "energy_above_hull_meV_per_atom": 96, "magnetic_order": "none"}, "notes_on_the_results": {"notes": ["In 10²¹ V/m², Vzz comes out as −1.17 (asymmetry 0.25) at Rh. That isn't given as a value, since it changes much with the k-points.", "At Zn2, a coarser mesh of k-points changes the gradient by 5%.", "At Mg, a coarser mesh of k-points may change the gradient by up to a quarter, or by 0.04 × 10²¹ V/m² where it is small.", "Where the asymmetry is near 1, Vzz's sign and axis say little."]}, "run_times": {"this_property": ["r²SCAN single point with electric field gradients (18 atoms, 704 k-points): 27 s on 16 vCPUs (Intel Xeon).", "r²SCAN single point with electric field gradients (18 atoms, 350 k-points): 59 s on 4 vCPUs (Intel Xeon).", "Together these used 11 vCPU-minutes."]}}